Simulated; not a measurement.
{"formula": "ThBi", "space_group": "Pm-3m", "property": "magnetic moments under pressure", "method": {"name": "r²SCAN+rVV10, from cells of slightly less and more volume with the shape and atoms relaxed, at 0 K", "program": "dft", "known_error": "In our tests of r²SCAN on three strongly magnetic metals, the net moment's fall with pressure was within 12% of the measured one in two of them, but three times too small in YFe₂, and in 29 crystals whose d ln m/d ln V was 1 or more, another meta-GGA found no magnetic order in half, and typically differed by a factor of two in the rest."}, "notes": ["The values leave out spin–orbit coupling.", "The remaining notes are on the crystal's structure and ground state.", "A real form can lie above another if it is made at high pressure or temperature. DFT can also misrank two forms, as r²SCAN puts rutile above anatase, and hcp Co above bcc.", "r²SCAN+rVV10 can give a metal moments that are too large, or that the real one lacks, and can choose the wrong order."], "caution": "The crystal's structure or ground state is in some doubt; see the notes after the results.", "values": {"log_moment_slope_with_log_volume": 3.13, "hydrostatic_bulk_modulus_GPa": 75.3}, "structure": {"cell": {"a": 3.933}, "sites": [["Th", "1a", 0, 0, 0], ["Bi", "1b", 0.5, 0.5, 0.5]], "relaxed_in": "r²SCAN+rVV10", "starting_structure": "a calculated one from the Materials Project"}, "ground_state": {"method": "r²SCAN+rVV10", "program": "dft", "energy_above_hull_meV_per_atom": 77, "magnetic_order": "ferromagnetic", "kind_of_order_is_decided_in_this_method": false}, "notes_on_the_results": {"notes": ["With 2% less and more volume (steps of 0.02 in ln V), and the shape and atoms relaxed, in the same magnetic order, the pressure changes by +1.57 and −1.44 GPa, which is a bulk modulus of 75.3 GPa.", "The integral of the spin density's size, which is 0.40 μB per atom, changes by −6.12% when squeezed and by +6.41% when stretched, so d ln m/d ln V is 3.13. The net moment changes by −0.043 and +0.044 μB per formula unit.", "The remaining notes are on the crystal's structure and ground state.", "Another structure of this formula, one built by analogy with a form of CeBi, in space group Fm-3m, lies 60 meV per atom below the crystal.", "The magnetic order is undecided, since the lowest states are too close to rank with confidence."]}, "run_times": {"this_property": ["r²SCAN+rVV10 relaxation in a fixed cell, 3 runs (2 atoms, 3,456 k-points, spin-polarised, 1 step): 7 to 9 s each on 16 vCPUs (AMD EPYC), summing to 25 s."]}}